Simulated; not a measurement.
{"property": "capture of carriers at a defect's level", "host": "wurtzite GaN", "formula": "GaN", "space_group": "P6_3mc", "defect": "Be on a site of Ga next to Cd on a site of Ga", "symbol": "Be_Ga–Cd_Ga", "level": "(0/-1)", "series": ["Capture at the levels of Be_Ga–Cd_Ga in wurtzite GaN", "Capture at the (0/-1) level of Be_Ga in wurtzite GaN, alone and with a neighbouring defect", "Capture at the (0/-1) level of Cd_Ga in wurtzite GaN, alone and with a neighbouring defect"], "method": "Every value is calculated by DFT, and not measured, in our plane-wave PAW DFT code. Each is under its method's name: the screened hybrid HSE06; DD-r²SCAN, which is r²SCAN with a share of 1/ε∞ = 0.184 of unscreened exact exchange; the middle-range hybrid HISS; or plain r²SCAN, whose gap is too narrow. The cell has 156 sites, on r²SCAN's lattice, with one mean-value k-point and smooth cutoffs centred on 480 eV (HSE06 and HISS) and 510 eV (DD-r²SCAN and r²SCAN). Each charge's start came from a search of many sites, shapes and spins in r²SCAN and HSE06, on an earlier build. HSE06 relaxed those starts. To find two states that a downhill path joins, one charge's structure is then given the other charge and relaxed. Each method relaxed both states at those spins, and followed each along the line through the minima, with closed shells kept unpolarised. Lower electronic states were searched for at both minima's structures, and not at the other points. The points take a looser SCF tolerance than the default, which moved a test's energy by under 0.2 meV. Where the carrier leaves its orbital on the defect, the difference of the two curves is extended as a straight line. Levels have Kumagai and Oba's correction (Phys. Rev. B 89, 195205), and count from that method's own band edges. The ions beyond the cell are added, as a second vibration that a point charge displaces, to the relaxation energies, Huang–Rhys factors, light, barriers and cross-sections. Cross-sections follow Alkauskas, Yan and Van de Walle (Phys. Rev. B 90, 075202), on each method's anharmonic curves. All take HSE06's electron–phonon coupling with the bands within 26 meV of the edge, uncorrected for the cell's charge, and a point charge's Sommerfeld factor at HSE06's harmonic mean mass. That analysis is by our own code. There is no spin–orbit coupling, dispersion term, vibrational entropy or narrowing of the gap by vibrations.", "lab_check": {"result": "This kind missed most of the marks that were set before it was compared with measurements. Only its levels passed. The figures are HSE06's, mostly for Si, Ge and GaN, and no gate oxide or silicon nitride was checked.", "levels": "Passed in HSE06 and DD-r²SCAN, and missed in the other two. 55 of 57 were found, and missed by 0.13 eV on average (10% of the gap), and by up to 0.67. DD-r²SCAN's missed by 0.13, HISS's by 0.18 and r²SCAN's by 0.28. Differences within a host missed by 0.14 eV, which is 90% of their mean size, though those over 0.2 eV had the right sign in 93% of pairs. The only three in oxides (Ga₂O₃ and ZnO) were all about 0.4 eV too shallow (34 to 71% of their depth). HSE06's gaps of GaN and AlN are 8% too narrow, and the other hybrids' 5 to 16% too wide. Oxides' gaps may be further off.", "relaxation_energies": "Missed. 20 were too large by 0.17 eV on average (53% of the measured mean), as an offset and not a factor, and the other hybrids' were larger still. In GaN about 0.07 eV of that comes from how the measured ones are defined. Changes within a host were good to 28%, and those over 0.1 eV had the right sign in 96% of pairs. Ten phonon energies were 37% too low, largely as they leave out the ions beyond the cell.", "light": "Missed. All 16 energies were too low, by 0.45 eV on average (17%; DD-r²SCAN's missed by 12% and HISS's by 11%) and by up to 1.3 in ZnO, though changes over 0.2 eV within a host all had the right sign. Ten widths in GaN were within 11% on average, but their order was unreliable.", "cross_sections": "Missed badly. 30 of 44 got a value. The 16 that release under three times their relaxation energy were off by a median factor of 10, and by up to 10⁵. The other 14 were off by a median factor of about 6,000, and by up to 10¹⁰ or more, nearly all too low, as were all 7 at attractive centres.", "barriers": "Missed. The cross-sections' own had a value for only 11, which missed by 0.02 eV on average, or as much as their size. Of the 16 classical barriers on the curves, 8 were under 0.1 eV, and the rest were 0.12 to 2.3 eV. So a high barrier or a small cross-section here doesn't show that the real capture is slow."}, "known_error": "A random sample, of 69 levels of 25 defects, was repeated in HSE06 in a cell about twice as large, at one k-point. In gaps over 2 eV the levels moved by 0.3% of the gap on average, the relaxation energies by 1.5% of their mean and the barriers by 5% of theirs. In narrower gaps those were 1.3%, 7% and 27%, the last mostly in a few cases. Cross-sections typically moved under twofold, but at worst by over 10⁵ (in Ge). By the later, fuller set of those repeats, about one in nine distances between the minima, and one in seven Huang–Rhys factors, moved by 10% or more. Searching 26 crossings in all coordinates changed their barriers by about 20% of their mean, and lowered 5 by over 0.1 eV. In a small cell, VASP's HSE06 repeated 172 sums of the two relaxation energies to 0.3% of their mean in the wider gaps, and to 0.5% in the narrower. In one more it ended in another electronic state, and was 55% higher. A barrier that rests on an extended curve is rough. Searching 61 defects again, with three times the random moves, found a lower state at 7 of their 183 stable charges (4%).", "definitions": "Q is the mass-weighted distance along the straight line from the higher charge's minimum (x = 0) to the lower's (x = 1). A charge's relaxation energy is its energy at the other's structure above its own minimum. Its phonon energy is from the cell's curvature along Q about that minimum, and its Huang–Rhys factor counts the phonons in its relaxation. A barrier on the curves is the least classical energy at which the two states meet, with the carrier at its band's edge. Tunnelling or a crossing off the line can make a real activation energy far lower, and a repulsive centre's field adds to it. Marcus's is (released − λ)²/4λ, for the mean relaxation energy λ, where the two are within twofold. A capture is inverted if it releases more than the final charge's relaxation energy. Light's energies are vertical ones, between the level and that band's edge. They're given where they lie in the gap and both charges keep the carrier on the defect, and don't show that it glows. A width is at half height, for a Gaussian. It takes one vibration along the line for all those in the cell, and so is narrower than they would give wherever soft and stiff ones both take part. A cross-section is for direct capture by many phonons alone, into one final structure, and is the coefficient over √(3kT/m), with the density-of-states mass. It leaves out capture through excited or hydrogen-like states, other vibrations, Auger capture and light, so a real one can be far larger. The carrier is taken to be in its band, though many oxides trap holes by themselves. A host's atom between the sites, with an empty site beside it, has sometimes just swung aside by about 1 Å, with its bonds whole. A small v is a vacancy.", "notes_with_values_in_HSE06_unless_they_name_another_method": ["Some of these results are doubtful; see the notes after them."], "band_gap_eV": {"HSE06": 3.21, "DD-r²SCAN": 3.69, "HISS": 4.06, "r²SCAN": 2.36}, "level_above_valence_band_eV": {"HSE06": 0.47, "DD-r²SCAN": 0.46, "HISS": 0.74, "r²SCAN": -0.34}, "distance_between_the_minima_u½Å": {"HSE06": 5.18, "DD-r²SCAN": 5.24, "HISS": 5.45, "r²SCAN": 4.93}, "longest_move_of_an_atom_Å": {"HSE06": 0.75, "DD-r²SCAN": 0.75, "HISS": 0.8, "r²SCAN": 0.72}, "part_of_each_relaxation_energy_from_ions_beyond_the_cell_eV": 0.14, "states": [{"charge": 0, "net_spin_μB": 0, "structure_in_HSE06": "One Be lies on a 4-fold site of Ga, with 4 N at 1.72 to 1.75 Å. One Cd lies on a 4-fold site of Ga, with 4 N at 2.15 to 2.64 Å. Those two atoms are 3.10 Å apart. Of the host's other atoms, these have drawn together: N–N from 3.18 to 1.59 Å. Of the host's other atoms, these have drawn apart: Ga–N from 1.95 to 3.02 Å.", "relaxation_energy_eV": {"HSE06": 0.76, "DD-r²SCAN": 0.66, "HISS": 1.34}, "phonon_energy_meV": {"HSE06": 53, "DD-r²SCAN": 49, "HISS": 57}, "Huang_Rhys_factor": {"HSE06": 13.0, "DD-r²SCAN": 12.0, "HISS": 23.0}}, {"charge": -1, "net_spin_μB": 1, "structure_in_HSE06": "One Be lies on a 4-fold site of Ga, with 4 N at 1.79 to 1.82 Å. One Cd lies on a 4-fold site of Ga, with 4 N at 2.14 to 2.30 Å. Those two atoms are 3.24 Å apart.", "relaxation_energy_eV": {"HSE06": 3.12, "DD-r²SCAN": 3.34, "HISS": 3.5, "r²SCAN": 3.12}, "phonon_energy_meV": {"HSE06": 55, "DD-r²SCAN": 55, "HISS": 58}, "Huang_Rhys_factor": {"HSE06": 56.0, "DD-r²SCAN": 60.0, "HISS": 60.0}}], "electron_capture": {"reaction": "Be_Ga–Cd_Ga(0) + e⁻ → Be_Ga–Cd_Ga(-1)", "centre": "neutral", "energy_released_eV": {"HSE06": 2.74, "DD-r²SCAN": 3.23, "HISS": 3.32, "r²SCAN": 2.7}, "barrier_rests_on_an_extended_curve_in": "DD-r²SCAN", "barrier_on_the_curves_eV": {"HSE06": 0.05, "DD-r²SCAN": 0.01, "HISS": 0.02}, "doubts_on_the_cross_section": "In HSE06 the curves cross close to the minimum at which the coupling was taken, where a coupling that is linear in the move vanishes, so the cross-section may be off tenfold or more, mostly by being too small.", "direct_multiphonon_cross_section_at_300_K_cm²": {"HSE06": 6.3e-16}, "in_HSE06": {"coupling_eV_per_u½Å": 0.12, "coupling_taken_at": "Be_Ga–Cd_Ga(0)", "Sommerfeld_factor_at_300_K": 1.0, "coefficient_at_300_K_cm³_per_s": 1.6e-08, "cross_section_cm²": {"150 K": 5.5e-16, "450 K": 7e-16}, "its_activation_energy_near_300_K_eV": 0.01}}, "hole_capture": {"reaction": "Be_Ga–Cd_Ga(-1) + h⁺ → Be_Ga–Cd_Ga(0)", "centre": "attractive", "energy_released_eV": {"HSE06": 0.47, "DD-r²SCAN": 0.46, "HISS": 0.74, "r²SCAN": -0.34}, "barrier_on_the_curves_eV": {"DD-r²SCAN": 0.07}, "doubts_on_the_cross_section": "An attractive centre often captures much faster through its hydrogen-like states.", "direct_multiphonon_cross_section_at_300_K_cm²": {"HSE06": 8.6e-16, "DD-r²SCAN": 2.1e-14, "HISS": 3.9e-20}, "its_range_among_the_hybrids_in_decades": 5.7, "in_HSE06": {"coupling_eV_per_u½Å": 0.016, "coupling_taken_at": "Be_Ga–Cd_Ga(0)", "Sommerfeld_factor_at_300_K": 12.0, "coefficient_at_300_K_cm³_per_s": 8.7e-09, "cross_section_cm²": {"150 K": 7.4e-18, "450 K": 3.8e-15}, "its_activation_energy_near_300_K_eV": 0.12}}, "agreement_between_methods": {"the_level_lies": {"in the gap's lower half": "HSE06, DD-r²SCAN and HISS", "outside the gap": "r²SCAN"}, "the_lower_barrier_on_the_curves_is": {"the electron's": "HSE06, DD-r²SCAN and HISS"}, "the_electron's_capture_is": {"not inverted": "HSE06, DD-r²SCAN and HISS"}, "the_hole's_capture_is": {"not inverted": "HSE06, DD-r²SCAN and HISS"}, "range_of_λ_among_the_hybrids_as_percent_of_its_mean": 23}, "atoms_in_HSE06": {"orbital_that_takes_the_carrier": "By Löwdin's projections at x = 0.43 and one k-point, which can make like atoms differ, it has 35% on N4 (mostly p), 28% on N1 (mostly p) and 7% on Ga1 (mostly p), and 4% on the half of the atoms that is furthest from the defect.", "bonds_and_near_distances_that_change_most_Å_from_0_to_-1": ["N1–N4 1.594 → 2.741", "Ga1–N1 3.019 → 1.944", "N4–Cd1 2.636 → 2.301", "N1–Be1 1.720 → 1.819", "Ga1–N9 1.880 → 1.964", "Ga1–N8 1.874 → 1.955"], "columns": "atom | place at x = 0, in Å from the defect's middle | move to x = 1, in Å | moments at x = 0 and 1, in μB | Bader charges likewise", "nearest_atoms": ["Be1 | 1.54 0.09 0.07 | 0.06 -0.15 -0.10 | 0.00 0.01 | 1.70 1.72", "Cd1 | -1.54 -0.09 -0.07 | -0.10 0.03 0.02 | 0.00 0.07 | 1.02 1.03", "N1 | 2.33 -1.16 -0.80 | 0.71 0.20 0.14 | 0.00 0.07 | -1.27 -1.76", "N2 | 1.54 1.68 -0.65 | 0.01 -0.03 -0.01 | 0.00 0.00 | -1.83 -1.81", "N3 | 1.54 -0.05 1.81 | 0.01 -0.04 -0.02 | 0.00 0.00 | -1.83 -1.80", "N4 | 0.74 -1.18 -0.82 | -0.43 0.11 0.08 | 0.00 0.58 | -1.26 -1.41", "N5 | -1.62 1.94 -0.77 | -0.01 0.01 -0.01 | 0.00 0.03 | -1.65 -1.64", "N6 | -1.62 -0.10 2.08 | -0.01 0.00 0.02 | 0.00 0.03 | -1.64 -1.64", "N7 | -3.34 -1.10 -0.76 | -0.04 -0.01 -0.01 | 0.00 0.03 | -1.64 -1.64", "Ga1 | 4.95 0.08 0.05 | -0.28 -0.17 -0.11 | 0.00 0.01 | 1.61 1.68", "N8 | 4.72 -0.09 1.90 | 0.00 0.00 -0.01 | 0.00 0.00 | -1.67 -1.69", "N9 | 6.29 -1.01 -0.71 | 0.00 0.00 0.00 | 0.00 0.01 | -1.67 -1.69"]}, "curves_in_HSE06": {"columns": "x | Q in u½Å | the cell's energy in eV above its own minimum, of Be_Ga–Cd_Ga(0) | of Be_Ga–Cd_Ga(-1). Brackets mark a point that the curve leaves out, as one charge's electrons are changing their state there or before it, and a dash one that wasn't obtained.", "points": ["-0.38 | -1.94 | 2.688 | –", "-0.31 | -1.58 | 1.466 | –", "-0.22 | -1.15 | 0.626 | (3.976)", "-0.17 | -0.90 | 0.337 | (3.649)", "0.00 | 0.00 | 0.000 | 2.975", "0.14 | 0.74 | 0.111 | 2.531", "0.29 | 1.48 | 0.330 | 1.977", "0.43 | 2.22 | 0.551 | 1.401", "0.57 | 2.96 | 0.701 | 0.893", "0.71 | 3.70 | 0.731 | 0.468", "0.86 | 4.44 | 0.660 | 0.143", "1.00 | 5.18 | 0.621 | 0.000", "1.15 | 5.95 | (0.880) | 0.249", "1.23 | 6.34 | (1.257) | 0.638", "1.31 | 6.80 | (2.051) | 1.455", "1.39 | 7.21 | (3.239) | 2.669"]}, "host_crystal": {"primitive_cell_Å": ["3.1839 0.0000 0.0000", "-1.5920 2.7574 0.0000", "0.0000 0.0000 5.1846"], "supercell_matrix": [[3, -1, 1], [-2, -3, 2], [1, -2, -2]], "nearest_image_Å": 12.6, "means_over_directions_in_r²SCAN": {"optical_permittivity": 5.43, "static_permittivity": 9.95, "mean_longitudinal_optical_phonon_meV": 91}, "masses_of_one_band_and_valley_in_HSE06": {"electron": {"density_of_states": 0.2, "harmonic_mean": 0.2}, "hole": {"density_of_states": 1.4, "harmonic_mean": 0.51}}}, "notes_on_the_results": {"notes_with_values_in_HSE06_unless_they_name_another_method": ["Be_Ga–Cd_Ga(0) is never the lowest charge (a negative U), by at least 0.03 eV: +1 and -1 are equal at 0.48 eV from the valence band's edge.", "In r²SCAN the search's lowest Be_Ga–Cd_Ga(0) had a net spin of 2 μB, but that method's values here are at HSE06's spin.", "At the other charge's structure Be_Ga–Cd_Ga(0) has a lower electronic state than the one whose values are given: by 0.38 eV in HSE06 (net spin 2 μB), 0.49 eV in DD-r²SCAN (net spin 2 μB) and 0.70 eV in HISS (net spin 2 μB).", "In HSE06 and DD-r²SCAN a curve has a hump between the minima, so the straight line is a poor path, and its barriers, phonon energies and cross-sections may be far off.", "In DD-r²SCAN the curves leave out one or more points at or between the minima, from where the energy or slope breaks from their trend, so barriers beyond that are less sure.", "In HISS the carrier moves to other atoms on the way to the conduction band, and the curves follow it. Its first orbital might give a lower barrier.", "In HISS an atom moves by over 0.6 Å, so one straight vibration describes the change only roughly.", "In r²SCAN the level lies outside the gap, so one of the two charges would give up its carrier to a band.", "In r²SCAN the two states didn't keep one localised orbital and their own minima along the line, so there are no curves."]}, "run_times": ["HSE06 relaxation and search for lower electronic states in our DFT code, 3 runs (156 atoms): 29 to 39 s each on one H100.", "HSE06 in our DFT code: both charges' relaxations, the points of both curves, and the searches for lower electronic states (156 atoms): 269 s on one H100.", "HSE06 relaxation of the perfect supercell, and band edges in the primitive cell, in our DFT code (156 atoms): 19 s on one H200.", "HSE06 electron–phonon couplings with the band edges in our DFT code (156 atoms): 52 s on one H100.", "DD-r²SCAN in our DFT code: both charges' relaxations, the points of both curves, and the searches for lower electronic states (156 atoms): 389 s on one H100.", "DD-r²SCAN relaxation of the perfect supercell, and band edges in the primitive cell, in our DFT code (156 atoms): 17 s on one H200.", "HISS in our DFT code: both charges' relaxations, the points of both curves, and the searches for lower electronic states (156 atoms): 389 s on one H100.", "HISS relaxation of the perfect supercell, and band edges in the primitive cell, in our DFT code (156 atoms): 28 s on one H200.", "r²SCAN in our DFT code: both charges' relaxations, the points of both curves, and the searches for lower electronic states (156 atoms): 900 s on 32 vCPUs (Intel Xeon 6975P-C).", "r²SCAN relaxation of the perfect supercell, and band edges in the primitive cell, in our DFT code (156 atoms): 12 s on one H200."]}